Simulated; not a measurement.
{"material": "amorphous Ta₀.₈Si₀.₂O₂.₄ on 4H-SiC", "family": "amorphous insulators on GaN and silicon carbide", "design": {"channel": "4H-SiC", "host": "Ta", "guest": "Si", "share": 0.2, "nitrogen": 0}, "what": "one cell of amorphous Ta₀.₈Si₀.₂O₂.₄", "formula": "Ta24O72Si6", "method": "Quenched from the melt with the learned potential PET-MAD, which also gave the vibrations, and relaxed with its cell in r²SCAN (our DFT code). The gap with vibrations is from one snapshot, so its difference from the gap at rest is noisy. A gap is at Γ. It passes over one filled level for every 20 anions, and up to as many empty ones that are spread over fewer than ten atoms. The optical permittivity is from r²SCAN in VASP.", "check_against_measurements": {"summary": "Barriers for holes were compared with 18 photoemission values from three groups, mostly of simple oxides on GaN. A change of insulator within one group's values was 0.63 eV off, against 1.03 eV for predicting no change, but among the metal oxides alone it was hardly better than predicting no change. Barriers for electrons failed the same check (1.6 eV off, no better than no change), and oxynitrides, the interface's own dipole and the other properties are unchecked.", "properties": {"barrier for holes": {"bar": "missed, with an error in a change of 0.63 eV, where 0.5 was allowed and predicting no change gives 1.03", "least_change_taken_as_resolved": "0.65 eV"}}, "failed": {"barrier for electrons": "an error in a change of 1.63 eV, against a bar of 0.50 and 1.60 for predicting no change"}}, "known_limit": "Against 12 measured cases on GaN and SiC, ten of this method's conduction edges were within about 0.8 eV, as often high as low. MgO's was about 3 eV too low, and that of an oxide of Al and Ti 1.5 eV too high. So a change in the barrier for electrons between insulators was no better than predicting none.", "caveats": ["By our own rule, a cell is partly crystallised if its cations' strongest Bragg peak is over half a perfect crystal's. Glassy ones have 0.15 to 0.4 of it, and some lie between.", "The hybrid's gaps of these glasses can miss those of real films by about 2 eV either way. Silica's is 9.9 eV against a measured 8.9 (Afanas'ev and Stesmans, 2000), and MgO's barriers on GaN are 2.3 eV for holes and 0.1 for electrons, against a measured 1.2 and 2.8 (Supardan and colleagues, 2019)."], "quench_ps": 13.8, "partly_crystallised": false, "density_g_cm3": 5.712, "optical_permittivity_zz": 3.398, "gap_ev": {"r2scan": 4.053, "hse06": 5.099, "dielectric_dependent_pbe0": 6.273, "dielectric_dependent_pbe0_with_vibrations": 5.81}, "cations": {"Si": {"anions_around": 4.0, "median_bond_angstrom": 1.628}, "Ta": {"anions_around": 5.5, "median_bond_angstrom": 1.942}}, "largest_force_left_ev_angstrom": 0.051, "structure_from_learned_potential": {"lattice_angstrom": [[11.842, 0.0, 0.0], [0.0, 11.842, 0.0], [0.0, 0.0, 11.842]], "sites_fractional": [["Si", 0.917, 0.668, 0.369], ["O", 0.0062, 0.7712, 0.3501], ["Ta", 0.51, 0.62, 0.3665], ["O", 0.5434, 0.3271, 0.7328], ["Ta", 0.2248, 0.2557, 0.2659], ["O", 0.9598, 0.5496, 0.3135], ["O", 0.6562, 0.9235, 0.1106], ["Ta", 0.0167, 0.8746, 0.2246], ["O", 0.5265, 0.5866, 0.7628], ["O", 0.69, 0.1867, 0.4945], ["O", 0.3521, 0.2121, 0.7876], ["Ta", 0.7492, 0.9728, 0.728], ["O", 0.4813, 0.8439, 0.8834], ["O", 0.3255, 0.6931, 0.9291], ["O", 0.8797, 0.6366, 0.5007], ["Ta", 0.1064, 0.9227, 0.9285], ["Ta", 0.6428, 0.0523, 0.0213], ["Ta", 0.7251, 0.247, 0.2035], ["Si", 0.3626, 0.7178, 0.5718], ["Si", 0.3701, 0.8228, 0.9571], ["O", 0.2973, 0.0559, 0.5968], ["O", 0.2803, 0.6063, 0.5609], ["O", 0.4366, 0.4808, 0.4588], ["O", 0.4027, 0.7537, 0.6976], ["O", 0.6952, 0.9921, 0.5797], ["O", 0.8598, 0.8956, 0.2114], ["O", 0.4039, 0.2441, 0.2613], ["O", 0.0515, 0.0354, 0.8306], ["O", 0.6703, 0.9234, 0.3522], ["Si", 0.0039, 0.6803, 0.9999], ["O", 0.5779, 0.1386, 0.1708], ["O", 0.6534, 0.8379, 0.7063], ["Ta", 0.6523, 0.2219, 0.6397], ["Ta", 0.4722, 0.2629, 0.8862], ["O", 0.8922, 0.0072, 0.4579], ["O", 0.1452, 0.9688, 0.4614], ["O", 0.5177, 0.1304, 0.6575], ["Ta", 0.4198, 0.1087, 0.1512], ["Ta", 0.7166, 0.8195, 0.2297], ["O", 0.095, 0.3421, 0.2403], ["Ta", 0.7432, 0.0389, 0.4304], ["O", 0.2806, 0.3326, 0.5988], ["O", 0.0259, 0.0254, 0.285], ["Ta", 0.6315, 0.4686, 0.7646], ["O", 0.5095, 0.4194, 0.9113], ["O", 0.5945, 0.1731, 0.901], ["O", 0.2939, 0.3832, 0.3537], ["O", 0.4532, 0.2523, 0.495], ["O", 0.8613, 0.4127, 0.4679], ["Ta", 0.5454, 0.7488, 0.7732], ["O", 0.1362, 0.916, 0.6748], ["O", 0.4687, 0.0393, 0.0177], ["O", 0.6208, 0.3114, 0.3243], ["O", 0.8527, 0.3407, 0.2378], ["O", 0.2573, 0.152, 0.1462], ["Ta", 0.3717, 0.1916, 0.6277], ["O", 0.7239, 0.5773, 0.6768], ["O", 0.7444, 0.7143, 0.1062], ["O", 0.636, 0.3551, 0.11], ["Ta", 0.2539, 0.5965, 0.0334], ["Ta", 0.036, 0.0886, 0.4319], ["O", 0.1872, 0.8703, 0.2406], ["O", 0.2972, 0.8323, 0.532], ["O", 0.0432, 0.78, 0.9065], ["O", 0.5846, 0.7199, 0.2731], ["O", 0.6522, 0.5543, 0.4328], ["O", 0.7993, 0.7136, 0.3199], ["O", 0.4833, 0.6956, 0.5089], ["Ta", 0.2583, 0.4544, 0.4988], ["O", 0.9033, 0.9409, 0.7079], ["Ta", 0.7271, 0.6191, 0.9853], ["Si", 0.2218, 0.9398, 0.5667], ["O", 0.3724, 0.7098, 0.3306], ["Ta", 0.5061, 0.4372, 0.0841], ["O", 0.7585, 0.153, 0.0705], ["Ta", 0.9679, 0.3876, 0.3456], ["O", 0.5808, 0.5699, 0.0507], ["O", 0.3369, 0.4693, 0.0674], ["O", 0.754, 0.1405, 0.7266], ["Ta", 0.7692, 0.5248, 0.532], ["O", 0.3971, 0.9778, 0.2453], ["O", 0.7093, 0.9827, 0.8843], ["Ta", 0.475, 0.3469, 0.3666], ["O", 0.6689, 0.7139, 0.8824], ["O", 0.4877, 0.4864, 0.2502], ["O", 0.4029, 0.8216, 0.0877], ["O", 0.7087, 0.3797, 0.6325], ["O", 0.1016, 0.5814, 0.9907], ["O", 0.7701, 0.131, 0.3012], ["O", 0.252, 0.6813, 0.156], ["Si", 0.0286, 0.0031, 0.6964], ["O", 0.8889, 0.6213, 0.9622], ["O", 0.4298, 0.2686, 0.0398], ["Ta", 0.3324, 0.8264, 0.2314], ["O", 0.0319, 0.1007, 0.6046], ["O", 0.7238, 0.4757, 0.8893], ["O", 0.0089, 0.743, 0.1189], ["O", 0.1872, 0.1691, 0.3842], ["O", 0.0603, 0.9565, 0.067], ["O", 0.2651, 0.9077, 0.9306], ["O", 0.1098, 0.4439, 0.4589], ["O", 0.9818, 0.2372, 0.4115]]}, "structure_after_r2scan": {"lattice_angstrom": [[11.893, -0.207, 0.112], [-0.207, 11.506, -0.069], [0.112, -0.069, 12.037]], "sites_fractional": [["Si", 0.9134, 0.6714, 0.3641], ["O", 0.0011, 0.7812, 0.3457], ["Ta", 0.5087, 0.6243, 0.3667], ["O", 0.5412, 0.3125, 0.7347], ["Ta", 0.2267, 0.2503, 0.2717], ["O", 0.9679, 0.5528, 0.3162], ["O", 0.6589, 0.9255, 0.111], ["Ta", 0.0193, 0.8795, 0.2192], ["O", 0.5246, 0.5814, 0.7549], ["O", 0.6914, 0.1973, 0.4803], ["O", 0.3487, 0.2075, 0.7933], ["Ta", 0.7483, 0.9851, 0.7325], ["O", 0.485, 0.8366, 0.8873], ["O", 0.321, 0.6848, 0.9324], ["O", 0.87, 0.646, 0.4927], ["Ta", 0.1138, 0.9254, 0.9278], ["Ta", 0.6442, 0.0555, 0.0226], ["Ta", 0.7274, 0.2518, 0.2034], ["Si", 0.3664, 0.7255, 0.5738], ["Si", 0.3708, 0.8181, 0.9592], ["O", 0.2854, 0.0634, 0.5987], ["O", 0.2827, 0.6094, 0.5653], ["O", 0.4342, 0.4861, 0.4587], ["O", 0.4083, 0.7578, 0.6977], ["O", 0.6906, 0.02, 0.5849], ["O", 0.8631, 0.9013, 0.2058], ["O", 0.4056, 0.2323, 0.2751], ["O", 0.0571, 0.0385, 0.8322], ["O", 0.6731, 0.9181, 0.3549], ["Si", 0.0048, 0.6745, 0.9996], ["O", 0.5801, 0.1407, 0.1693], ["O", 0.651, 0.8477, 0.7005], ["Ta", 0.6431, 0.2051, 0.6266], ["Ta", 0.4708, 0.2558, 0.8917], ["O", 0.8884, 0.0055, 0.4588], ["O", 0.1378, 0.9604, 0.4652], ["O", 0.5061, 0.114, 0.6538], ["Ta", 0.4218, 0.1038, 0.1546], ["Ta", 0.7203, 0.8199, 0.224], ["O", 0.1003, 0.3376, 0.2461], ["Ta", 0.7435, 0.0434, 0.4275], ["O", 0.2818, 0.3363, 0.6008], ["O", 0.0312, 0.0302, 0.2881], ["Ta", 0.6296, 0.463, 0.7576], ["O", 0.5074, 0.4152, 0.912], ["O", 0.5956, 0.1724, 0.9053], ["O", 0.2986, 0.3815, 0.3561], ["O", 0.4663, 0.26, 0.507], ["O", 0.8614, 0.415, 0.4663], ["Ta", 0.5487, 0.7481, 0.7716], ["O", 0.1293, 0.9119, 0.6762], ["O", 0.4697, 0.0333, 0.0213], ["O", 0.6216, 0.3143, 0.3208], ["O", 0.8594, 0.3418, 0.2406], ["O", 0.2618, 0.1443, 0.152], ["Ta", 0.3704, 0.196, 0.6356], ["O", 0.7251, 0.5776, 0.6725], ["O", 0.7435, 0.7186, 0.0961], ["O", 0.6414, 0.3638, 0.1119], ["Ta", 0.2484, 0.5844, 0.0352], ["Ta", 0.0354, 0.0863, 0.4382], ["O", 0.1885, 0.8706, 0.2371], ["O", 0.2983, 0.8383, 0.5381], ["O", 0.0505, 0.7766, 0.9085], ["O", 0.5826, 0.7215, 0.2671], ["O", 0.6468, 0.5552, 0.4316], ["O", 0.7994, 0.706, 0.3048], ["O", 0.4832, 0.7103, 0.5029], ["Ta", 0.2598, 0.4563, 0.4995], ["O", 0.8996, 0.9475, 0.7126], ["Ta", 0.7262, 0.6198, 0.976], ["Si", 0.2143, 0.9401, 0.5688], ["O", 0.3671, 0.7003, 0.3295], ["Ta", 0.5077, 0.4365, 0.0873], ["O", 0.7616, 0.1607, 0.0687], ["Ta", 0.9736, 0.3884, 0.3494], ["O", 0.5776, 0.5748, 0.0432], ["O", 0.338, 0.4636, 0.0723], ["O", 0.7471, 0.155, 0.732], ["Ta", 0.7627, 0.5238, 0.527], ["O", 0.4023, 0.9716, 0.2487], ["O", 0.7125, 0.9851, 0.8858], ["Ta", 0.4778, 0.3454, 0.3712], ["O", 0.6759, 0.7165, 0.8723], ["O", 0.4898, 0.4832, 0.251], ["O", 0.4003, 0.8179, 0.0881], ["O", 0.694, 0.3768, 0.621], ["O", 0.0961, 0.57, 0.9931], ["O", 0.7692, 0.129, 0.2954], ["O", 0.2454, 0.6741, 0.1551], ["Si", 0.0287, 0.0053, 0.7016], ["O", 0.888, 0.6183, 0.9581], ["O", 0.4349, 0.2658, 0.0474], ["Ta", 0.3295, 0.8179, 0.2309], ["O", 0.0342, 0.1025, 0.6085], ["O", 0.72, 0.4729, 0.8799], ["O", 0.0073, 0.7401, 0.1172], ["O", 0.1878, 0.168, 0.3928], ["O", 0.0674, 0.9605, 0.0648], ["O", 0.2715, 0.9067, 0.9295], ["O", 0.1126, 0.444, 0.4576], ["O", 0.9814, 0.237, 0.4184]]}, "run_times": ["r²SCAN and HSE06 on the channel's crystal in our DFT code (8 atoms): 8 s on 16 vCPUs (Intel Xeon).", "melt, quench and vibrations of the glass with PET-MAD, 6 runs (102 atoms): 1,055 to 2,287 s each on 4 vCPUs (AMD EPYC, Intel Xeon).", "r²SCAN relaxation of the glass in our DFT code, 6 runs (102 atoms): 179 to 364 s each on 16 vCPUs (AMD EPYC, Intel Xeon).", "levels of the glass in our DFT code, once with HSE06 and twice with dielectric-dependent PBE0, 6 runs (102 atoms): 189 to 661 s each on 16 vCPUs (AMD EPYC, Intel Xeon).", "melt and quench of the insulator on the channel with PET-MAD, 10 runs (282 atoms): 726 to 1,433 s each on 16 vCPUs (AMD EPYC, Intel Xeon).", "r²SCAN relaxation of the stack in our DFT code, 10 runs (378 atoms): 248 to 568 s each on 16 vCPUs (AMD EPYC, Intel Xeon)."]}